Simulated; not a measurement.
{"formula": "CuIn3P2Te2", "space_group": "P-4m2", "property": "Raman spectrum", "method": {"name": "harmonic modes at Γ, from force constants by displacements in r²SCAN+rVV10, and Born charges and Raman tensors by perturbation theory in r²SCAN, with Placzek's formula for a powder's areas at 532 nm and 300 K, off resonance", "program": "The DFT code, with our own scripts for the modes, their symmetries and their areas", "known_error": "In our tests on 40 insulators, half of 110 measured Raman lines were met within 1.4%, and nine in ten within 7%."}, "notes": ["Strongest means of largest area. Widths aren't calculated, and a narrow line may stand taller.", "Only a few kinds of bond are examined in naming a mode's motion, so it may also stretch others.", "Copper's filled 3d levels lie too high in r²SCAN, which often makes the gap far too narrow, so the electrons' response may be several times too large.", "Stability away from Γ wasn't calculated.", "The values leave out spin–orbit coupling.", "The remaining notes are on the crystal's structure and ground state.", "The ground state's two gaps alone don't show whether spin–orbit coupling has inverted the bands.", "r²SCAN+rVV10 puts Cu's and Ag's filled d levels too high, so such a compound's gap is typically 0.6 to 1.1 eV too narrow, and can close.", "With spin–orbit coupling a gap in r²SCAN+rVV10 is usually too narrow, unless the bands are inverted, so it needn't be nearer the real one than the gap without."], "caution": "Some of these results are doubtful; see the notes after them.", "structure": {"cell": {"a": 4.262, "c": 12.137}, "sites": [["Cu", "1a", 0, 0, 0], ["In", "1d", 0, 0, 0.5], ["In", "2f", 0.5, 0.5, 0.2639], ["P", "2g", 0, 0.5, 0.3817], ["Te", "2g", 0, 0.5, 0.8845]], "relaxed_in": "r²SCAN+rVV10", "starting_structure": "a calculated one, made by putting other elements into a structure from the Materials Project or the Crystallography Open Database and relaxing it with the learned potential PET-OMat"}, "values": {"lines_allowed_by_symmetry": 14, "strongest_line_cm-1": null, "strongest_line_percent_of_area": null, "strongest_line_efficiency_1e-9_per_cm_per_sr": null, "total_efficiency_1e-9_per_cm_per_sr": null, "lines": [{"frequency_cm-1": 43, "symmetry": "E", "area_percent_of_strongest": null, "kinetic_energy_and_motion": "Te 39%, In 29%, Cu 27%"}, {"frequency_cm-1": 50, "symmetry": "E", "area_percent_of_strongest": null, "kinetic_energy_and_motion": "In 60%, Te 32%"}, {"frequency_cm-1": 63, "symmetry": "E", "area_percent_of_strongest": null, "kinetic_energy_and_motion": "In 84%"}, {"frequency_cm-1": 95, "symmetry": "A1", "area_percent_of_strongest": null, "kinetic_energy_and_motion": "In 49%, Te 47%"}, {"frequency_cm-1": 107, "symmetry": "B2", "area_percent_of_strongest": null, "kinetic_energy_and_motion": "In 47%, Cu 23%, Te 21%"}, {"frequency_cm-1": 152, "symmetry": "B2", "area_percent_of_strongest": null, "kinetic_energy_and_motion": "Cu 65%, In 20%; stretches Cu–Te"}, {"frequency_cm-1": 166, "symmetry": "E", "area_percent_of_strongest": null, "kinetic_energy_and_motion": "Te 52%, In 47%"}, {"frequency_cm-1": 178, "symmetry": "E", "area_percent_of_strongest": null, "kinetic_energy_and_motion": "Cu 61%, Te 38%; stretches Cu–Te"}, {"frequency_cm-1": 181, "symmetry": "A1", "area_percent_of_strongest": null, "kinetic_energy_and_motion": "Te 53%, In 42%"}, {"frequency_cm-1": 185, "symmetry": "B2", "area_percent_of_strongest": null, "kinetic_energy_and_motion": "In 69%, Te 29%"}, {"frequency_cm-1": 296, "symmetry": "E", "area_percent_of_strongest": null, "kinetic_energy_and_motion": "P 82%, In 18%; stretches In–P"}, {"frequency_cm-1": 302, "symmetry": "B2", "area_percent_of_strongest": null, "kinetic_energy_and_motion": "P 83%, In 17%; stretches In–P"}, {"frequency_cm-1": 307, "symmetry": "E", "area_percent_of_strongest": null, "kinetic_energy_and_motion": "P 86%; stretches In–P"}, {"frequency_cm-1": 314, "symmetry": "A1", "area_percent_of_strongest": null, "kinetic_energy_and_motion": "P 91%; stretches In–P"}], "optical_modes_by_where_symmetry_allows_them": {"Raman": "3A1", "Raman and infrared": "4B2 + 7E"}, "mean_electronic_permittivity": 11.34}, "ground_state": {"method": "r²SCAN+rVV10", "program": "dft", "energy_above_hull_meV_per_atom": 12, "magnetic_order": "none"}, "notes_on_the_results": {"notes": ["In r²SCAN+rVV10 the least direct gap is only 0.31 eV, under our limit of 0.7 eV, below which a response of third order depends strongly on the gap, and may not be converged. So the lines' areas are unsettled, and nothing that rests on them counts as a value.", "Its lines under 50 cm⁻¹ aren't counted among the strongest, in the shares or in the efficiencies. They lie close to the laser's own line, and their areas go nearly as the inverse square of an unsure frequency. As calculated, and in percent of the strongest line above 50 cm⁻¹, the area is under 1 at 43 cm⁻¹.", "By the unsettled areas, the line of largest area above 50 cm⁻¹, at 181 cm⁻¹ and of symmetry A1, has an efficiency of 33730 × 10⁻⁹ per cm and steradian, and 51% of the area of all the transverse lines above 50 cm⁻¹. Together, they have 66008 × 10⁻⁹ per cm and steradian.", "In the vibration at 181 cm⁻¹, with the largest move of an atom taken as 0.1 Å, the first-order changes of length include +0.05 Å for Cu–Te (2.55 Å long), +0.02 to +0.03 Å for In–P (2.57 Å long) and −0.13 Å for In–Te (2.79 Å long).", "With a least direct gap of only 0.31 eV in r²SCAN+rVV10, the Raman strengths are rough, and in our test a gap of 1.2 eV gave ZnO the wrong strongest line. They grow fast as a gap narrows, so any error in the gap shows in them, and a laser of 2.33 eV that is near the real gap, or above it, gives other strengths, by resonance.", "Polar modes are given at their transverse frequencies, with only the Raman area that is scattered within about 15 cm⁻¹ of those. Their longitudinal and oblique waves scatter at other frequencies, up to 320 cm⁻¹, and are left out of the lines, the total and the shares."]}, "run_times": {"this_property": ["r²SCAN+rVV10 finite-difference Γ-point phonons with their ground state (8 atoms, 243 k-points): 81 s on 16 vCPUs (AMD EPYC).", "r²SCAN DFPT permittivity and Born charges with their ground state (8 atoms, 243 k-points, 1,944-point k-mesh for the density and further k-points of its own for the field's response): 49 s on 16 vCPUs (AMD EPYC).", "r²SCAN DFPT Raman tensors and χ⁽²⁾ with their ground state (8 atoms, 72 k-points, 2,400-point k-mesh for the density and further k-points of its own for the field's response): 19 min on 16 vCPUs (AMD EPYC).", "Together these used 5.7 vCPU-hours."]}}